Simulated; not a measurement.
{"formula": "LiMg4Ru2H13", "space_group": "P6_3/mmc", "property": "dielectric response", "method": {"name": "r²SCAN perturbation theory, at 0 K", "program": "dft"}, "notes": ["The indices and the reflectance, at normal incidence, hold well below the gap and above the vibrations, and the polarisability is by Clausius and Mossotti's relation. A single permittivity is a mean over directions, and the single index and the reflectance follow from the mean electronic permittivity. The principal indices are listed lowest first, and the birefringence is their spread.", "Tensors have x along a and y in the plane of a and b, and a Born tensor is that of the atom at its site's listed position, with a row for each direction of the field. An element's sites are numbered in the structure's order.", "The listed frequencies are harmonic, at Γ and transverse, with each degenerate set given once, and a negative one is imaginary. Stability away from Γ wasn't calculated.", "The remaining notes are on the crystal's structure and ground state.", "The gap in r²SCAN is typically 20 to 30% too narrow, by our tests."], "values": {"static_permittivity": null, "electronic_permittivity": 4.27, "ionic_permittivity": null, "refractive_index": 2.07, "principal_refractive_indices": [1.985, 2.105, 2.105], "birefringence": 0.12, "reflectance_below_the_gap": 0.121, "electronic_polarisability_Å3_per_formula_unit": 21.5, "static_permittivity_tensor": null, "electronic_permittivity_tensor": [[4.43, 0, 0], [0, 4.43, 0], [0, 0, 3.94]], "born_charges_e": [{"site": "Li", "mean": 1.1, "tensor": [[0.8, 0, 0], [0, 0.8, 0], [0, 0, 1.68]]}, {"site": "Mg1", "mean": 2.02, "tensor": [[2.2, 0, 0], [0, 2.2, 0], [0, 0, 1.66]]}, {"site": "Mg2", "mean": 2.03, "tensor": [[2.15, 0, 0], [0, 2.15, 0], [0, 0, 1.78]]}, {"site": "Ru", "mean": -3.01, "tensor": [[-3.27, 0, 0], [0, -3.27, 0], [0, 0, -2.48]]}, {"site": "H1", "mean": -1.03, "tensor": [[-0.79, 0, 0], [0, -0.79, 0], [0, 0, -1.51]]}, {"site": "H2", "mean": -0.17, "tensor": [[0.11, 0, 0], [0, -0.48, -0.39], [0, -0.32, -0.13]]}, {"site": "H3", "mean": -0.19, "tensor": [[0.11, 0, 0], [0, -0.47, 0.46], [0, 0.33, -0.21]]}], "infrared_active_frequencies_cm-1": [129, 186, 215, 220, 251, 335, 429, 553, 802, 820, 855, 857, 898, 1634, 1747, 1802, 1980, 1998], "permittivity_that_each_adds": null, "other_optical_frequencies_cm-1": [-175, -174, 54, 79, 91, 95, 122, 131, 172, 182, 183, 185, 189, 193, 209, 215, 216, 218, 218, 226, 235, 257, 293, 318, 324, 347, 460, 551, 711, 711, 736, 736, 791, 791, 802, 819, 830, 830, 852, 854, 854, 855, 865, 867, 899, 906, 907, 1697, 1725, 1728, 1744, 1823, 1840, 1841, 1963, 1963, 1980, 1998, 2020, 2020], "highest_polar_longitudinal_frequency_cm-1": 1998}, "structure": {"cell": {"a": 4.673, "c": 18.259}, "sites": [["Li", "2c", "1/3", "2/3", 0.25], ["Mg", "4e", 0, 0, 0.149], ["Mg", "4f", "1/3", "2/3", 0.5526], ["Ru", "4f", "1/3", "2/3", 0.1044], ["H", "2b", 0, 0, 0.25], ["H", "12k", 0.1653, 0.3306, 0.0515], ["H", "12k", 0.5007, 1.0014, 0.6596]], "relaxed_in": "r²SCAN", "starting_structure": "a calculated one from the Materials Cloud three-dimensional crystals database, as copied in the data set Massive Atomic Diversity"}, "ground_state": {"method": "r²SCAN", "program": "dft", "energy_above_hull_meV_per_atom": 0, "magnetic_order": "none"}, "notes_on_the_results": {"notes": ["The static permittivity is too unsure to count as a result. A vibration at Γ is imaginary, at 175i cm⁻¹, so in r²SCAN the crystal would distort, unless zero-point motion or heat holds it. The ions' response holds only at a minimum. Moving the atoms along the vibration at 175i cm⁻¹ would lower the space group to P-31c. As calculated, the static permittivity would be 20.4 in the plane of a and b and 8.76 along c, with a mean of 16.5.", "The lowest optical vibration's kinetic energy is 100% H, and the highest one's 100% H.", "By site, the lowest vibration's kinetic energy is 54% H2 and 46% H3.", "The structure's symmetry forbids piezoelectricity."], "on_the_method": {"known_error": "In our tests against measurements, in r²SCAN, electronic permittivities under 5, in transition metals' compounds, were typically 10% off (4 crystals)."}}, "run_times": {"this_property": ["r²SCAN DFPT Γ-point phonons, permittivity and Born charges with their ground state (40 atoms, 50 k-points, further k-points of its own for the field's response): 95 s on 16 vCPUs (Intel Xeon)."]}}